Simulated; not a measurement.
{"formula": "FrGdPo2", "space_group": "R-3m", "property": "refractive index and optical absorption", "method": {"name": "r²SCAN+rVV10 by independent particles, moved to HSE06's gap, without excitons, local fields, phonons or spin–orbit coupling", "program": "dft", "known_error": "In our test on PbTe, whose gap spin–orbit coupling nearly closes, this method falsely made it a solar cell of 28% efficiency."}, "notes": ["In a magnet one shift for all transitions is crude, and those within an ion's own shell, which colour many such crystals, are missing. With Po, spin–orbit coupling could lower the edge by anything from almost nothing to about 1.2 eV, and no value from this spectrum is corrected for that. If p, d or f levels of Po form a band edge, spin–orbit coupling mixes them, which can brighten a weak or forbidden transition, though not one that parity forbids, and can shrink the spread between polarisations. r²SCAN+rVV10 misplaces the f levels of Gd, so the transitions from or to them are unreliable.", "Spin–orbit coupling, which is left out, may change the gap and this spectrum.", "The onsets share the error of HSE06's gap. We have no test against measurement on compounds of Po or At, and in our tests on 56 of Tl, Pb or Bi, HSE06 without spin–orbit coupling missed the measured gap by 0.5 eV on average, and was usually too wide.", "The remaining notes are on the crystal's structure and ground state.", "Nearly all the compounds of Fr and Po from which the hull is built are copies of like elements' compounds, so a missing competing phase is likelier than usual.", "Without spin–orbit coupling, the gap in r²SCAN+rVV10 of a compound of Pb, Bi or Po can be far wider than the real one, as it is in PbTe and Bi₂Te₃.", "With spin–orbit coupling a gap in r²SCAN+rVV10 is usually too narrow, so it needn't be nearer the real one than the gap without.", "r²SCAN+rVV10 can choose the wrong magnetic order, or give one to a crystal that really has none."], "caution": "Some of these results are doubtful; see the notes after them.", "values": {"refractive_index_at_long_wavelengths": 2.68, "electronic_permittivity": 7.18, "refractive_index_at_589_nm": 3.27, "refractive_index_at_589_nm_by_polarisation": {"across c": 3.37, "along c": 3.09}, "birefringence_at_long_wavelengths": 0.121, "birefringence_at_589_nm": 0.281, "abbe_number": null, "onset_of_direct_absorption_at_1_per_μm_eV": 1.97, "onset_above_band_gap_eV": 0.32, "onset_of_direct_absorption_at_10_per_μm_eV": 2.45, "direct_absorption_at_589_nm_per_μm": 2.1, "efficiency_of_an_ideal_solar_cell_0.5_μm_thick_by_direct_absorption_percent": 20.5}, "structure": {"cell": {"a": 4.643, "c": 27.634}, "sites": [["Fr", "3a", 0, 0, 0], ["Gd", "3b", 0, 0, 0.5], ["Po", "6c", 0, 0, 0.2305]], "relaxed_in": "r²SCAN+rVV10", "starting_structure": "a guess, made by putting other elements into another crystal's structure, with its cell estimated from like compounds, by learned potentials and a fit to DFT's volumes"}, "ground_state": {"method": "r²SCAN+rVV10", "program": "dft", "energy_above_hull_meV_per_atom": 0, "magnetic_order": "antiferromagnetic"}, "notes_on_the_results": {"notes": ["Spin–orbit coupling takes much of r²SCAN+rVV10's gap, so this spectrum, which lacks it, may be far from the real one.", "Every transition is moved up by 0.28 eV, which makes the least direct gap 1.75 eV, as in HSE06. The band gap in HSE06 is 1.65 eV, and without phonons nothing is absorbed between the two.", "The transition across r²SCAN+rVV10's least direct gap is weak: its Kane energy 2|p|²/m is 0.26 eV, as a mean over polarisations (0.39 across c and 0.00 along c). That is summed over the 2 transitions within about 0.03 eV of the lowest. The first transition at that point whose mean Kane energy is 1 eV or more lies 0.71 eV higher.", "Some polarisation reaches 1 per μm at 1.82 eV, and at 2.22 eV all of them do, a spread of 0.41 eV. By axis, it is first reached at 1.91 eV across c and 2.22 eV along c.", "Up to 9 eV, the mean ε₂, smoothed by 0.1 eV, has peaks of 11 at 2.9 eV, 8.6 at 4.8 eV and 9.1 at 5.5 eV.", "Light of 589 nm lies above the direct gap, so the index there is the real part of a complex one, which we haven't tested and which can change fast with the wavelength. The mean index rises by 0.6975 from 656 to 486 nm, for an Abbe number of 3.3, which doesn't count, since the crystal absorbs at or near those wavelengths.", "Sunlight (AM1.5G) offers 24.2 mA/cm² above the band gap of 1.65 eV, of which a film 500 nm thick on a mirror, with no reflection at its front, absorbs 16.7 by direct transitions. With only the radiative loss of a perfect absorber with that gap, a film's efficiency would be 20.5%.", "The order of its spins splits polarisations that the given structure makes alike, so the spread of the onsets is unsure, and the birefringence may owe something to that order."]}, "run_times": {"this_property": ["HSE06 single point with band energies (8 atoms, 25 k-points, bands at 5 k-points, spin-polarised): 61 s on 32 vCPUs (Intel Xeon).", "PBEsol+U single point (8 atoms, 10 k-points, spin-polarised): 13 s on 4 vCPUs (Intel Xeon).", "HSE06 single point (8 atoms, 25 k-points, spin-polarised): 32 s on 16 vCPUs (Intel Xeon).", "r²SCAN+rVV10 single point with independent-particle optics, 2 runs (8 atoms, 128 k-points, spin-polarised): 63 s (1 k-point for the optics, 40 empty bands) and 22 min (82 empty bands, k·p interpolation between the k-points) on 16 vCPUs (Intel Xeon).", "Together these used 6.9 vCPU-hours."]}}